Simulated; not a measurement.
{"formula": "NiSb2O6", "space_group": "P4_2/mnm", "property": "core-level shift in X-ray photoemission", "of": {"line": "O 1s", "reference": "IrO₂, in space group 136"}, "method": {"name": "r²SCAN without a U or spin–orbit coupling, with a core electron taken out of one atom in a supercell of 72 atoms, and the valence electrons relaxed (ΔSCF). Our own script subtracts the reference crystal's result", "program": "VASP 6.6.1, with our DFT code and pydefect 0.10.1 for a charged supercell's images", "known_error": "Our only tests on magnets were ten lines of Fe, Co, Ni, NiO, Co₃Sn₂S₂, CuBi₂O₄ and VN (to which r²SCAN gives moments), of which divalent Cu's lay 1.5 eV below the measured one, and the others from 0.7 below to 0.4 above, while in ionic oxides without moments most lines were about 1 eV too high."}, "notes": ["The spins were started in the crystal's antiferromagnetic order, but without its U. The reference, IrO₂, is calculated with no moments allowed, so any shift includes what the moments themselves do.", "The hole leaves the supercell charged. The screening part includes a correction of +0.47 eV for its periodic images, with the electrons' permittivity of 4.6 to 4.9 that our DFT code gives in PBEsol+U.", "Counted from the valence band's top, as the known error's measurements of such crystals are too, a shift tells as much of that top as of the atom's charge. Counted from the Fermi level, as most spectra are, the line would lie higher by up to that top's real distance from the conduction band. The top is r²SCAN's, whose error differs between kinds of state, so a small shift between two crystals with unlike tops may be the functional's.", "The sites of O are numbered as the structure lists them, and a value without a site is the mean over its atoms.", "A positive shift is a higher binding energy than the reference's. The initial-state part is from the level's depth in the ground state, and the screening part is positive where the hole is screened less well than in the reference. Satellites, vibrations and surfaces are left out.", "The level's depth is from the crystal's own cell, and the screening part from two runs of the supercell with the same settings, with the hole and without. There the hole's atom is a species of its own, and the others may have softer PAW files.", "The reference was calculated at its measured structure.", "The remaining notes are on the crystal's structure and ground state.", "In our tests on oxides of divalent Mn or Ni, the gap in r²SCAN with a U was mostly too narrow, by up to 1.8 eV.", "r²SCAN+U can choose the wrong magnetic order, or give one to a crystal that really has none."], "structure": {"cell": {"a": 4.661, "c": 9.256}, "sites": [["Ni", "2a", 0, 0, 0], ["Sb", "4e", 0, 0, 0.3323], ["O", "4f", 0.3097, 0.3097, 0], ["O", "8j", 0.302, 0.302, 0.3284]], "relaxed_in": "r²SCAN+U (U = 2.4 eV on Ni)", "starting_structure": "a calculated one from the Materials Project"}, "values": {"binding_energy_from_the_valence_band_top_eV": 529.47, "binding_energy_shift_eV": -0.53, "initial_state_part_eV": -2.1, "screening_part_eV": 1.56, "binding_energy_from_the_valence_band_top_by_site_eV": {"O1": 529.47, "O2": 529.46}, "binding_energy_shift_by_site_eV": {"O1": -0.53, "O2": -0.54}, "initial_state_part_by_site_eV": {"O1": -2.06, "O2": -2.12}, "screening_part_by_site_eV": {"O1": 1.53, "O2": 1.58}, "counted_from": "the valence band's top", "reference_counted_from": "the Fermi level"}, "ground_state": {"method": "r²SCAN+U", "program": "our DFT code", "energy_above_hull_meV_per_atom": 0, "magnetic_order": "antiferromagnetic"}, "run_times": {"this_property": ["Our DFT code, PBEsol+U DFPT permittivity and Born charges with their ground state (36 atoms, 90 k-points, 360-point k-mesh for the field's response in a reduced basis, spin-polarised): 12 min on 32 vCPUs (AMD EPYC).", "pydefect, image-charge correction: 2 s on 4 vCPUs (AMD EPYC).", "Its runs, timed or not, include those on its reference."]}}